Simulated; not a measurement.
{"formula": "GdAl", "space_group": "Pm-3m", "property": "relaxed structure and formation energy", "method": {"name": "r²SCAN", "program": "dft", "known_error": "On alloys and other crystals with few anions or none in our tests, it missed measured formation enthalpies by 0.05 eV per atom and volumes by 1.5% on average. Its competing phases and elements may have used any of our builds. Put on one zero, their energies agreed within 0.13 meV per atom in nine of ten, but about one magnetic run in fifty ended in another state."}, "notes": ["A learned potential took the relaxation's first steps, and DFT finished it. No distortion of lower symmetry was looked for, except any that an order of spins or orbitals brings, so the crystal may be unstable against one.", "The hull is built from a list of measured and predicted phases of these elements, in the same method. Most of those were relaxed by a learned potential and then loosely by DFT, which in a few left the potential's cell as it was.", "The states at the Fermi level are averaged over about 0.1 eV.", "The formation energy is relative to ferromagnetic hcp Gd and fcc Al.", "A real form can lie above another if it is made at high pressure or temperature. DFT can also misrank two forms, as r²SCAN puts rutile above anatase, and hcp Co above bcc.", "r²SCAN can choose the wrong magnetic order in a metal."], "caution": "Some of these results are doubtful; see the notes after them.", "structure": {"cell": {"a": 3.634}, "sites": [["Gd", "1a", 0, 0, 0], ["Al", "1b", 0.5, 0.5, 0.5]], "relaxed_in": "r²SCAN", "before_relaxation": {"source": "a calculated one from the Materials Project", "space_group": "Pm-3m", "cell": {"a": 3.628}, "sites": [["Gd", "1a", 0, 0, 0], ["Al", "1b", 0.5, 0.5, 0.5]]}}, "values": {"formation_energy_eV_per_atom": -0.4, "energy_above_hull_meV_per_atom": 71, "cohesive_energy_eV_per_atom": 4.21, "band_gap_eV": 0.0, "states_at_fermi_level_per_eV_per_atom": 0.2, "unenhanced_sommerfeld_coefficient_mJ_per_K2_per_mol_of_atoms": 0.47, "density_g_per_cm3": 6.37, "volume_Å3_per_atom": 24.0, "magnetic_order": "antiferromagnetic", "kind_of_order_is_decided_in_this_method": true, "net_moment_μB_per_formula_unit": 0.0, "dimensions_of_bonding": 3, "is_polar": false, "nearest_neighbours_Å": {"Gd–Al": 3.15}, "neighbours": {"Gd": "8 Al at 3.15 Å and 6 Gd at 3.63 Å", "Al": "8 Gd at 3.15 Å [cube]"}, "shortest_distances_of_other_pairs_Å": {"Al–Al": 3.63}, "lowest_mixture_of_other_formulas": [{"formula": "Gd3Al2", "space_group": "P4_2/mnm", "share_of_atoms": 0.625, "formation_energy_eV_per_atom": -0.413, "structure_is_by_analogy": true}, {"formula": "GdAl2", "space_group": "Fd-3m", "share_of_atoms": 0.375, "formation_energy_eV_per_atom": -0.568, "structure_is_from": "the Materials Project"}], "energy_above_that_mixture_meV_per_atom": 71}, "measured": ["Measured: density 5.937 g/cm³ (cubic, X-ray density)."], "notes_on_the_results": {"notes": ["Another structure of this formula, in space group Cmcm, lies 49 meV per atom below the crystal. That structure has a formation energy of −0.450 eV per atom and 24.9 Å³ per atom, and is listed with 4 atoms in its primitive cell. On its own mesh of k-points, that structure's gap is zero in r²SCAN.", "The relaxed crystal is itself among the listed phases, one from the Materials Project, and the Materials Project or the COD lists a sample in its space group.", "In its magnetic order, a distortion strains the crystal by up to 1.6%, which is averaged out in the structure that is given."]}, "run_times": {"relaxation_and_ground_state": ["r²SCAN single point, 7 runs (spin-polarised): from 4 s (4 atoms, 9×9×9 k-mesh, light settings) to 8 s (4 atoms, 1,024 k-points, light settings) on 4 vCPUs, summing to 43 s.", "r²SCAN relaxation, 3 runs (spin-polarised): from 6 s (2 atoms, 2,048 k-points, 4 steps) to 14 s (2 atoms, 4,394 k-points, 4 steps) on 4 vCPUs, summing to 27 s.", "r²SCAN relaxation (4 atoms, 2,250 k-points, spin-polarised, 4 steps): 3 s on one H100 GPU.", "r²SCAN single point with band energies (4 atoms, 2,250 k-points, bands at 214 k-points, spin-polarised): 17 s on 4 vCPUs (AMD EPYC 9R45).", "Together these used 5.8 vCPU-minutes and 3 s of an H100."]}}